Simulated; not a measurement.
{"formula": "Nb2SeS3", "space_group": "R-3m", "property": "electric field gradients and quadrupole couplings", "method": {"name": "r²SCAN+rVV10", "program": "dft", "known_error": "In our tests on 74 crystals, 83 quadrupole couplings of various elements lay typically 10% from the measured ones, and within 25% four times in five, though small ones can be far off."}, "notes": ["The gradients are for atoms at rest. Vzz is the tensor's principal value of largest size. A coupling is the size of eQVzz/h, for the isotope's tabulated quadrupole moment Q (Stone, IAEA, INDC(NDS)-0833, 2021). A site's number counts its element's sites in the structure's order."], "caution": "Some of these results are doubtful; see the notes after them.", "structure": {"cell": {"a": 6.792, "c": 18.623}, "sites": [["Nb", "3a", 0, 0, 0], ["Nb", "9e", 0.5, 0, 0], ["Se", "6c", 0, 0, 0.2415], ["S", "18h", 0.1667, 0.8333, 0.0812]], "relaxed_in": "r²SCAN+rVV10", "starting_structure": "a calculated one from the Alexandria database"}, "values": {"sites": {"Nb1": {"Vzz_1e21_V_per_m2": -5.78, "asymmetry": 0.0, "Vzz_axis": "along c", "isotope": "93Nb", "quadrupole_coupling_size_MHz": 44.7, "highest_NQR_line_MHz": 7.46}, "Nb2": {"Vzz_1e21_V_per_m2": -7.52, "asymmetry": 0.18, "Vzz_axis": "at 49° to its shortest bond (to S)", "isotope": "93Nb", "quadrupole_coupling_size_MHz": 58.2, "highest_NQR_line_MHz": 9.67}, "Se": {"Vzz_1e21_V_per_m2": -3.44, "asymmetry": 0.0}, "S": {"Vzz_1e21_V_per_m2": -1.64, "asymmetry": 0.48, "isotope": "33S", "quadrupole_coupling_size_MHz": 2.76, "highest_NQR_line_MHz": 1.43}}}, "ground_state": {"method": "r²SCAN+rVV10", "program": "dft", "energy_above_hull_meV_per_atom": 60, "magnetic_order": "none"}, "notes_on_the_results": {"notes": ["By Löwdin's projections, Nb1's d orbitals hold 3.97 electrons, and dxy + dx²−y² − (dxz + dyz)/2 − dz² is −0.06, with z along the axis of Vzz; Nb2's d orbitals hold 4.02 electrons, and dxy + dx²−y² − (dxz + dyz)/2 − dz² is −0.12, with z along the axis of Vzz. These counts move charge from anions to cations, so they compare only between sites with like neighbours, and to about 0.03 electron. A positive imbalance makes Vzz more positive, but uneven p orbitals, which aren't counted, often outweigh it.", "At Se and S, a coarser mesh of k-points may change the gradient by up to a quarter, or by 0.04 × 10²¹ V/m² where it is small."]}, "run_times": {"this_property": ["r²SCAN+rVV10 single point with electric field gradients, 2 runs (12 atoms): 8 s (800 k-points) and 8 s (432 k-points) on 16 vCPUs (AMD EPYC).", "r²SCAN+rVV10 single point (12 atoms, 432 k-points): 10 s on 16 vCPUs (AMD EPYC).", "Together these used 6.9 vCPU-minutes."]}}